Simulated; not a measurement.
{"material": "amorphous Al₆₀Si₂₂Hf₁₈ oxynitride with 46% N", "family": "amorphous high-κ oxides", "design": {"base": "Al", "second": "Hf", "second_percent": 18, "third": "Si", "third_percent": 22, "fourth": null, "fourth_percent": 0, "nitrogen": 46}, "nominal_atomic_percent": {"Al": 25.19, "Hf": 7.56, "N": 26.69, "O": 31.33, "Si": 9.24}, "method": "The learned potential PET-MAD-S 1.6 cooled 6 melts of about 100 atoms (starting temperature 3800 to 4500 K) at 83 to 99 K/ps, with its pressure corrected to DFT's, to 45% of their starting temperature, and then to 300 K in a few ps. r²SCAN+rVV10 then relaxed each glass's atoms and volume at 0 K. Springs kept the hot anions from pairing. So fast a quench leaves more disorder than a real glass has, and the composition may really crystallise or unmix. VASP then calculated the cells in r²SCAN+rVV10 at one k-point, without spin. A cell counts as relaxed if no force is over 0.15 eV/Å. A learned potential proposes how the ions follow a strain or a field, and directions in which it slides are pinned. That can leave one cell's modulus a fifth too high. The moduli are Voigt's averages, an upper bound. Neighbours are counted within 1.32 times the cation's usual distance to its three nearest anions, and their means are over the cations. The mean bond length averages each kind of bond's median. The formation energy is from the elements' crystals and molecules, whose runs had their own cutoff and k-meshes, with no correction. The electrons' responses are plain r²SCAN's. The spectrum is of independent electrons on a finer mesh, with the empty bands raised by HSE06's shift. Tauc's line is fitted where α is 30,000 to 200,000 per cm, and no gap is given where it ends well below the cells' lowest transitions. The index is at 633 nm, from ε∞ in a finite field, with that spectrum's dispersion.", "check_against_measurements": {"summary": "Against measurements on dense films and bulk glasses of oxides and oxynitrides, this method's mean error, and its root-mean-square error in a change, were: density 1% low and 5% (45 cases); Young's modulus 18% low and 21% (29 cases); index 1% high and 3% (34 cases); dielectric constant κ 3% low and 37% (76 cases); Tauc gap 13% low and 23% (31 cases, and 1 with no value). Over amorphous materials of all sorts, they were 1% high and 2% for 50 bond lengths, and 1% high and 13% for 53 coordination numbers. No formation energy or thermal conductivity was compared.", "properties": {"density": {"bar": "met", "least_change_taken_as_resolved": "12%"}, "Young's modulus": {"bar": "missed, with an error in a change of 21% (23% among films), against a bar of 11% and 64% for predicting no change", "least_change_taken_as_resolved": "26%"}, "refractive index": {"bar": "missed, with an error in a change of 4.1% among films, against a bar of 3.5% and 19% for predicting no change", "least_change_taken_as_resolved": "7%"}, "dielectric constant κ": {"bar": "missed, with an error in a change of 37% (45% among films), against a bar of 15% and 90% for predicting no change", "least_change_taken_as_resolved": "57%"}, "Tauc gap": {"bar": "missed, with an error in a change of 23%, against a bar of 9% and 39% for predicting no change", "least_change_taken_as_resolved": "26%"}, "mean bond length": {"bar": "missed, with an error in a change of 2.7% among films, against a bar of 2% and 22% for predicting no change", "least_change_taken_as_resolved": "4%"}, "mean coordination number": {"bar": "missed, with an error in a change of 13% (15% among films), against a bar of 10% and 69% for predicting no change", "least_change_taken_as_resolved": "17%"}}}, "density_g_per_cm3": {"mean": 4.666, "standard_error": 0.057, "cells": 6}, "youngs_modulus_gpa": {"mean": 185.776, "standard_error": 5.345, "cells": 6}, "refractive_index": {"mean": 1.982, "standard_error": 0.012, "cells": 4}, "static_dielectric_constant": {"mean": 11.576, "standard_error": 0.611, "cells": 4}, "tauc_gap_ev": {"mean": 3.929, "standard_error": 0.242, "cells": 4}, "mean_coordination": {"mean": 4.562, "standard_error": 0.02, "cells": 6}, "mean_bond_length_angstrom": {"mean": 1.891, "standard_error": 0.004, "cells": 6}, "formation_energy_ev_per_atom": {"mean": -2.321, "standard_error": 0.01, "cells": 6}, "reuss_lower_bound_on_youngs_modulus_gpa": 177.179, "neighbours": {"Al": {"N": {"number": 2.08, "median_distance_angstrom": 1.883}, "O": {"number": 2.273, "median_distance_angstrom": 1.811}}, "Hf": {"N": {"number": 3.022, "median_distance_angstrom": 2.168}, "O": {"number": 2.913, "median_distance_angstrom": 2.149}}, "N": {"Al": {"number": 1.95, "median_distance_angstrom": 1.883}, "Hf": {"number": 0.869, "median_distance_angstrom": 2.168}, "Si": {"number": 0.85, "median_distance_angstrom": 1.716}}, "O": {"Al": {"number": 1.824, "median_distance_angstrom": 1.811}, "Hf": {"number": 0.717, "median_distance_angstrom": 2.149}, "Si": {"number": 0.444, "median_distance_angstrom": 1.658}}, "Si": {"N": {"number": 2.473, "median_distance_angstrom": 1.716}, "O": {"number": 1.509, "median_distance_angstrom": 1.658}}}, "spectrum": {"note": "Near and below the gap it includes the defect states that so fast a quench leaves.", "photon_energy_ev": [2.9, 3.4, 3.9, 4.4, 4.9, 5.4, 5.9, 6.4, 6.9], "epsilon_2": [0.0, 0.0, 0.004, 0.11, 0.423, 0.701, 1.363, 1.935, 2.53]}, "notes_on_the_results": {"remarks": ["HSE06's highest filled and lowest empty levels at Γ, which may be a defect's, lie 4.12, 3.67, 3.67, 4.38 eV apart in the cells. It puts the six levels on each side of the gap 0.91 eV further apart, on average, than r²SCAN does.", "Tauc's line is fitted to the cells' mean r²SCAN spectrum of independent electrons, raised by that much, where α is 30,000 to 200,000 cm⁻¹. α first reaches 10,000 cm⁻¹ at 4.40 eV and 100,000 cm⁻¹ at 5.55 eV.", "The cells' own indices are 2.004, 1.986, 1.989, 1.947, and those cells' mean density is 4.620 g/cm³."]}, "run_times": ["melt and quench on the learned potential PET-MAD-S 1.6 (with VASP's single points, to correct its pressure), 6 runs (98 to 100 atoms): 6,258 to 7,041 s each on 4 vCPUs (AMD EPYC, Intel Xeon).", "r²SCAN+rVV10 relaxation in VASP, 6 runs (98 to 100 atoms): 199 to 615 s each on 16 vCPUs (AMD EPYC, Intel Xeon).", "r²SCAN response to a field in VASP, 4 runs (100 atoms): 523 to 1,147 s each on 16 vCPUs (AMD EPYC, Intel Xeon).", "r²SCAN+rVV10 force constants in VASP, 4 runs (100 atoms): 520 to 780 s each on 16 vCPUs (AMD EPYC, Intel Xeon).", "r²SCAN+rVV10 elastic constants in VASP, 6 runs (98 to 100 atoms): 817 to 1,054 s each on 16 vCPUs (AMD EPYC).", "HSE06 levels in VASP, 4 runs (100 atoms): 136 to 187 s each on 16 vCPUs (AMD EPYC).", "r²SCAN optical spectrum in VASP, 4 runs (100 atoms): 518 to 714 s each on 16 vCPUs (AMD EPYC)."]}